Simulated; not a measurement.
{"formula": "MgNbRhZn", "space_group": "F-43m", "property": "relaxed structure and formation energy", "method": {"name": "r²SCAN", "program": "dft", "known_error": "On alloys and other crystals with few anions or none in our tests, it missed measured formation enthalpies by 0.05 eV per atom and volumes by 1.5% on average. Its competing phases and elements may have used any of our builds. Put on one zero, their energies agreed within 0.13 meV per atom in nine of ten, but about one magnetic run in fifty ended in another state."}, "notes": ["A learned potential took the relaxation's first steps, and DFT finished it. No distortion of lower symmetry was looked for, except any that an order of spins or orbitals brings, so the crystal may be unstable against one.", "The hull is built from a list of measured and predicted phases of these elements, in the same method. Most of those were relaxed by a learned potential and then loosely by DFT, which in a few left the potential's cell as it was.", "In our tests the cohesive energies of 22 transition metals missed by 0.4 eV per atom on average, and a compound carries its elements' errors in proportion.", "Our list of phases has no other structure of this formula, so none was compared."], "caution": "Some of these results are doubtful; see the notes after them.", "values": {"formation_energy_eV_per_atom": -0.322, "energy_above_hull_meV_per_atom": 87, "cohesive_energy_eV_per_atom": 4.09, "band_gap_eV": 0.0, "states_at_fermi_level_per_eV_per_atom": 0.12, "unenhanced_sommerfeld_coefficient_mJ_per_K2_per_mol_of_atoms": 0.27, "density_g_per_cm3": 7.6, "volume_Å3_per_atom": 15.59, "magnetic_order": "none", "dimensions_of_bonding": 3, "is_polar": false, "nearest_neighbours_Å": {"Mg–Rh": 2.73, "Mg–Zn": 2.73, "Nb–Rh": 2.73}, "neighbours": {"Mg": "4 Rh at 2.73 Å, 4 Zn at 2.73 Å and 6 Nb at 3.15 Å", "Nb": "4 Rh at 2.73 Å, 4 Zn at 2.73 Å and 6 Mg at 3.15 Å", "Rh": "4 Mg at 2.73 Å, 4 Nb at 2.73 Å and 6 Zn at 3.15 Å", "Zn": "4 Mg at 2.73 Å, 4 Nb at 2.73 Å and 6 Rh at 3.15 Å"}, "lowest_mixture_of_other_formulas": [{"formula": "Mg3NbRh4", "space_group": "I4/mmm", "share_of_atoms": 0.387, "formation_energy_eV_per_atom": -0.617, "structure_is_by_analogy": true}, {"formula": "Nb6Zn7", "space_group": "R-3m", "share_of_atoms": 0.367, "formation_energy_eV_per_atom": -0.204, "structure_is_from": "the Materials Project"}, {"formula": "Mg2RhZn", "space_group": "Cmcm", "share_of_atoms": 0.21, "formation_energy_eV_per_atom": -0.423, "structure_is_from": "OQMD"}, {"formula": "Nb8Rh", "space_group": "I4/mmm", "share_of_atoms": 0.036, "formation_energy_eV_per_atom": -0.157, "structure_is_from": "OQMD"}], "energy_above_that_mixture_meV_per_atom": 87}, "structure": {"cell": {"a": 6.295}, "sites": [["Mg", "4a", 0, 0, 0], ["Nb", "4b", 0.5, 0.5, 0.5], ["Rh", "4c", 0.25, 0.25, 0.25], ["Zn", "4d", 0.75, 0.75, 0.75]], "relaxed_in": "r²SCAN", "before_relaxation": {"source": "a calculated one from the Open Quantum Materials Database", "space_group": "F-43m", "cell": {"a": 6.338}, "sites": [["Mg", "4a", 0, 0, 0], ["Nb", "4b", 0.5, 0.5, 0.5], ["Rh", "4c", 0.25, 0.25, 0.25], ["Zn", "4d", 0.75, 0.75, 0.75]]}}, "notes_on_the_results": {"notes": ["The states at the Fermi level are averaged over about 0.1 eV. Its bands overlap so little that this average may be what gives it most of them, so they and the Sommerfeld coefficient are only rough.", "The formation energy is relative to hcp Mg, bcc Nb, fcc Rh and hcp Zn.", "No lower state came from starting with parallel spins.", "It has no gap, as the valence and conduction bands overlap, by at least 0.15 eV.", "Its bands, in r²SCAN, touch or overlap only slightly, and that functional can close a real gap."]}, "run_times": {"relaxation_and_ground_state": ["The learned potential PET-MAD, first guess at the structure, which DFT may not use (4 atoms): 13 s on 4 vCPUs (AMD EPYC).", "r²SCAN single point, 4 runs (4 atoms): from 4 s to 7 s (both of those: 8×8×8 k-mesh, spin-polarised, light settings) on 4 vCPUs (AMD EPYC), summing to 21 s.", "r²SCAN relaxation, 3 runs (4 atoms): from 6 s (7×7×7 k-mesh, 4 steps) to 13 s (15×15×15 k-mesh, 4 steps) on 4 vCPUs (AMD EPYC), summing to 26 s.", "r²SCAN single point with band energies, 4 runs (4 atoms, 9×9×9 k-mesh): from 4 s (bands at 7 k-points) to 11 s (bands at 376 k-points) on 4 vCPUs (AMD EPYC), summing to 30 s.", "Together these used 6.0 vCPU-minutes."]}}